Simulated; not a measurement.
{"molecule": "GeOCl2", "what": "The cross section and rate for the ionisation of dichlorooxogermanium by electrons, with its polarisability, in the gas", "formula": "Cl2GeO", "about": "Each species is calculated as one molecule in vacuum, in its lowest form found. Molecules are chosen to fill series, and some have never been made.", "series": ["The ions of MOCl2, in the gas", "The ions of Ge(O)X2, in the gas", "The ions of GeOClₙ, in the gas"], "method": {"structure": "The lowest form found of the neutral, a singlet, from starts that the learned potential OrbMol-v2 proposed. It was relaxed in ωB97X-D3(BJ), in PySCF.", "cross_section": "The binary-encounter-Bethe (BEB) model of Kim and Rudd (Phys. Rev. A 50, 3954), a formula with no fitted constant, on the binding and kinetic energies of Hartree–Fock orbitals from PySCF 2.15.1. Those are in def2-TZVP. The level with the largest share (96%) of the orbital that ωB97X-D3(BJ)'s ion lacks is moved to ωB97M-V's vertical ionisation energy, as is any that lies above that, and the others keep Hartree–Fock's energies, which are often too deep. The rates depend strongly on those levels, so they're rougher than the peak. It's the total over all the ions that a collision gives, but leaves out excitation followed by autoionisation. Orbitals of like energies are listed together. Atoms beyond Ne have that basis uncontracted, and SBKJC core potentials, after Huo and Kim (Chem. Phys. Lett. 319, 576). Ionisation from those cores is left out.", "on_G₀W₀'s_levels": "The same sum, on ωB97X-D3(BJ)'s orbitals in that basis, with their binding energies from PySCF's G₀W₀ (density-fitted, by analytic continuation), and with no level moved. Each estimates a band of the photoelectron spectrum, without spin–orbit coupling, though beyond about 20 eV a real band often breaks up into satellites. Levels that DFT puts deeper than 40 eV only keep DFT's energies, and are marked so. A level's make-up is Löwdin's, in the free atoms' orbitals.", "dipole_and_polarisability": "ωB97M-V without its VV10 term, in PySCF, with all electrons in x2c-TZVPPall and diffuse functions. The polarisability is the electronic part alone, from the dipole in small static fields."}, "checks_against_measurements": ["On 13 measured peak cross sections of main-group molecules (etchants, CO2 and halides of Si, Ga, Ge and Sn), BEB on Hartree–Fock's levels is off by a mean of 1.54 Å² (20.6%), and it misses the limits that were set beforehand (20% in values, 50% in their differences, and 85% of those with the right sign). Its mean signed error is -9.8%, and its largest is 3.71 Å². Its differences between related molecules are 38% off, and 10 of the 11 that are clearly not zero have the right sign. On those 13, BEB on G₀W₀'s levels is off by 22.7%, and misses the limits too. On 7 more (alcohols, oxides of nitrogen and C2H2), which are too few to judge, the two are off by 12.5% and 20.6%, or 16.1% and 19.5% with a rough value for SiMe4.", "The rates, and the cross sections away from the peak, aren't checked.", "On 240 measured photoelectron bands up to 20 eV, of 50 small closed-shell molecules with no metal (matched in order), G₀W₀ is off by a mean of 0.24 eV (1.6%) and at most 1.0 eV, which passes the limit of 3% that was set beforehand. On 58 measured first bands of closed shells, many with heavy atoms, G₀W₀ is off by a mean of 0.15 eV (1.3%) and at most 0.5 eV, which passes the limit of 3% that was set beforehand. Radicals' aren't checked.", "On 16 measured polarisabilities (of hydrides, halides, three metallocenes and OsO4), ωB97M-V is off by a mean of 0.31 Å³ (3.6%), which passes the limit of 6% that was set beforehand, as do its trends. It had no case like this one, so this counts as unchecked."], "vertical_ionisation_energy_eV": {"ωB97M-V": 10.81, "PBE0-D3(BJ)": 10.74, "r²SCAN-D4": 10.78, "B2GP-PLYP-D3(BJ)": 11.0, "CCSD(T)": 11.04}, "Hartree–Fock_orbitals_[binding_eV,kinetic_eV,electrons]": [[12.6, 49.5, 2], [12.7, 54.3, 2, "moved to the ionisation energy"], [13.6, 25.2, 2], [13.7, 39.6, 2], [14.0, 23.3, 2], [14.9, 22.4, 2], [15.2, 31.0, 2], [16.0, 24.3, 2], [19.4, 22.8, 2], [30.7, 14.9, 2], [31.4, 16.5, 2], [34.1, 69.0, 2], [559.1, 794.7, 2]], "BEB_cross_section_Å²": {"12 eV": 0.0926, "15 eV": 0.72, "20 eV": 2.99, "30 eV": 6.28, "50 eV": 9.1, "70 eV": 9.77, "100 eV": 9.59, "200 eV": 7.65, "500 eV": 4.49, "1000 eV": 2.72}, "its_peak": {"eV": 77, "Å²": 9.8}, "BEB_rate_coefficient_for_Maxwellian_electrons_m³_per_s": {"kT = 2 eV": {"value": 1.1e-16, "with_the_methods'_highest_and_lowest_ionisation_energies": [1.1e-16, 1.1e-16]}, "kT = 3 eV": {"value": 1.2e-15, "with_the_methods'_highest_and_lowest_ionisation_energies": [1.2e-15, 1.2e-15]}, "kT = 5 eV": {"value": 1e-14, "with_the_methods'_highest_and_lowest_ionisation_energies": [9.9e-15, 1e-14]}, "kT = 10 eV": {"value": 6.1e-14, "with_the_methods'_highest_and_lowest_ionisation_energies": [6e-14, 6.1e-14]}}, "on_G₀W₀'s_levels": {"G₀W₀_levels_[binding_eV,kinetic_eV,electrons,make-up]": [[11.2, 56.0, 2, "85% O 2p"], [11.5, 50.2, 2, "76% O 2p"], [12.8, 41.6, 2, "52% Cl 3p, 42% O 2p"], [12.9, 25.3, 2, "98% Cl 3p"], [13.2, 23.6, 2, "99% Cl 3p"], [14.0, 22.0, 2, "75% Cl 3p"], [14.1, 32.0, 2, "62% Cl 3p, 24% O 2p"], [15.1, 23.4, 2, "74% Cl 3p"], [18.1, 23.2, 2, "46% Cl 3p, 25% Ge 4s"], [26.2, 15.0, 2, "87% Cl 3s"], [26.9, 22.1, 2, "71% Cl 3s"], [28.7, 63.4, 2, "67% O 2s"], [522.8, 793.9, 2, "100% O 1s", "DFT's"]], "BEB_cross_section_Å²": {"12 eV": 0.0914, "15 eV": 1.1, "20 eV": 3.71, "30 eV": 7.28, "50 eV": 10.3, "70 eV": 10.9, "100 eV": 10.6, "200 eV": 8.37, "500 eV": 4.88, "1000 eV": 2.94}, "its_peak": {"eV": 74, "Å²": 10.9}, "BEB_rate_coefficient_for_Maxwellian_electrons_m³_per_s": {"kT = 2 eV": 1.5e-16, "kT = 3 eV": 1.6e-15, "kT = 5 eV": 1.2e-14, "kT = 10 eV": 7.1e-14}, "agreement": "Its first level, at 11.20 eV, is 4% above ωB97M-V's vertical ionisation energy. Its peak is 11% above that on Hartree–Fock's levels, and its rate at kT = 3 eV is 29% above theirs."}, "in_ωB97M-V": {"dipole_moment_D": 2.86, "mean_polarisability_Å³": 8.91}, "atoms_in_ωB97X-D3(BJ)_Å": "Ge 0.000 0.000 0.000; O 0.359 0.896 -1.301; Cl 1.285 -0.466 1.596; Cl -1.840 -0.922 0.424", "run_times": ["ωB97X-D3(BJ) relaxations of a neutral species, with its vibrations, and its single points in four functionals and with spin–orbit coupling, and its ions at that structure, its Hartree–Fock orbitals and its dipole in small fields, in PySCF (4 atoms): 252 s on 4 vCPUs (Intel Xeon).", "ωB97X-D3(BJ) single points of a neutral and its cation, with the neutral's Hartree–Fock orbitals and G0W0 levels, in PySCF (4 atoms): 54 s on 4 vCPUs (Intel Xeon)."]}